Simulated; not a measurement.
{"formula": "TlBa2YCu2O7", "space_group": "P4/mmm", "property": "effective masses", "method": {"name": "r²SCAN without spin–orbit coupling or phonons, as the bare bands' conductivity masses, averaged over each edge's carriers at 300 K", "program": "The DFT code and BoltzTraP2 26.3.1", "known_error": "We have no test on magnets, whose masses depend strongly on the functional."}, "notes": ["A carrier's mass is the harmonic mean over directions.", "The distance to the next band is the least at one k-point, among the states within 0.1 eV of the edge.", "The moments are held in their order, which a real crystal may have lost at 300 K. Another order, even of nearly the same energy, can halve or double a heavy mass.", "Values are capped at 50 mₑ. A heavier mass is only rough, and the interpolation's noise can make it far too light.", "The remaining notes are on the crystal's structure and ground state.", "r²SCAN can choose the wrong magnetic order, or give one to a crystal that really has none."], "caution": "Some of these results are doubtful; see the notes after them.", "values": {"electron_mass_mₑ": 1.0, "electron_masses_by_direction_mₑ": {"in the ab plane": 0.67, "along c": "over 50"}, "electron_density_of_states_mass_mₑ": 2.7, "effective_density_of_conduction_states_at_300_K_per_cm3": 1.1e+20, "distance_to_the_next_conduction_band_of_its_spin_eV": 0.0, "hole_mass_mₑ": 0.55, "hole_masses_by_direction_mₑ": {"in the ab plane": 0.37, "along c": "over 50"}, "hole_density_of_states_mass_mₑ": 2.9, "effective_density_of_valence_states_at_300_K_per_cm3": 1.3e+20, "distance_to_the_next_valence_band_of_its_spin_eV": 0.0}, "structure": {"cell": {"a": 3.842, "c": 12.591}, "sites": [["Tl", "1a", 0, 0, 0], ["Ba", "2h", 0.5, 0.5, 0.207], ["Y", "1d", 0.5, 0.5, 0.5], ["Cu", "2g", 0, 0, 0.3737], ["O", "1c", 0.5, 0.5, 0], ["O", "2g", 0, 0, 0.1649], ["O", "4i", 0, 0.5, 0.3865]], "relaxed_in": "r²SCAN", "starting_structure": "a calculated one from the Materials Project"}, "ground_state": {"method": "r²SCAN", "program": "dft", "energy_above_hull_meV_per_atom": 0, "magnetic_order": "antiferromagnetic"}, "notes_on_the_results": {"notes": ["Electrons: 0.67 mₑ in the ab plane and over 250 along c, with a harmonic mean of 1.00. Their density-of-states mass, with all bands and valleys, is 2.65 mₑ. Two bands of one spin meet at the edge.", "Holes: 0.37 mₑ in the ab plane and over 56 along c, with a harmonic mean of 0.55. Their density-of-states mass, with all bands and valleys, is 2.93 mₑ. At the edge's own wavevector, the next band of its spin lies 0.02 eV lower. Among the states within 0.1 eV of the edge, that vertical distance falls to zero.", "The gap of these bands, 0.41 eV, is well under HSE06's, 2.47, but HSE06 can overstate the gaps of such compounds, so either may be the nearer.", "The magnetic cell is twice as large as the crystal's primitive cell. That folds the bands, so the next band can be the same one, brought from another wavevector.", "The remaining notes are on the crystal's structure and ground state.", "Without a U, the gap in r²SCAN of a compound with moments on an open d shell can be several times too narrow."]}, "run_times": {"this_property": ["r²SCAN single point with band energies, 7 runs (26 atoms, 100 k-points, spin-polarised): from 17 s (bands at 2 k-points) to 79 s (bands at 320 k-points) on 16 vCPUs (AMD EPYC), summing to 5.5 min.", "BoltzTraP2, band interpolation and Boltzmann transport (26 atoms, 8 bands, 587 irreducible k-points): 10 s on 4 vCPUs (AMD EPYC).", "Together these used 89 vCPU-minutes."]}}